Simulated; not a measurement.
{"material": "amorphous SiO₂/largely crystalline HfO₂ with an oxide layer of 50% Mo and 50% Ti", "family": "dipole layers between amorphous silica and largely crystalline hafnia", "design": {"dopant": "Mo", "codopant": "Ti", "share": 50}, "added_cations_1e14_per_cm2": {"Mo": 3.63, "Ti": 3.63}, "method": "Learned potentials made this structure. NEP89 quenched the two films, and PET-MAD relaxed them, and then, with every mass set to 25 u, melted the middle of the stack at 5000 K, held it at 3200 K for 4.5 ps, cooled it to 1400 K in 9 ps and then to 100 K, and relaxed it. r²SCAN at 500 eV (PAW, Γ point, dipole correction) then relaxed it for up to 12 steps, towards 0.12 eV/Å. Atoms tagged 0 stayed where the potentials put them, and those tagged 2 moved as one body. The undoped stacks' and crystalline oxides' values were calculated beforehand in the DFT code, with the same PAW files. A threshold shift is the vacuum step of a blank, which is the same stack with a layer of HfO₂, less this stack's.", "check_against_measurements": "This method missed its check: for six elements, differences between mean shifts were 0.32 V off, where 0.25 was allowed and predicting no change gives 0.44. That supports a large change's direction, and not its size. The other quantities are unchecked. No measured shift was compared for Mo. Measured with Ti alone, in other stacks: about +0.25 V for 1 nm of its oxide (Maeng et al., Applied Physics Letters 96, 082905, 2010).", "limits": "There is no silicon channel, gate metal or fixed charge, and the layer was put at the interface by hand. The potentials have no explicit long-range electrostatics. PET-MAD's energies favour large dipoles more than r²SCAN's do, so it probably exaggerates differences between layers. The slab's free faces can set its gap. The melt's height is fixed by an assumed volume for each oxide, which the added thickness mostly repeats.", "note": "This is one small glass. Its step scatters from glass to glass by 0.6 to 1.2 V, depending on the layer, so only the mean of many is a prediction. A state's shares are as the DFT code divides it among the atoms, and another division would give other shares.", "zero_of_the_shifts": "The blank only adds HfO₂ to HfO₂, which should shift nothing, yet its vacuum step lies 0.26 ± 0.05 V from that of the stack with no layer, for an unknown cause. So the zero of these shifts is unsure by about that much, and those from the blank were mostly more negative than the measured ones.", "threshold_shift_of_all_cells_V": {"mean": -0.268, "standard_error": 0.067, "cells": 127, "mean_from_the_stack_with_no_layer": -0.002}, "r2SCAN": {"vacuum_step_hafnia_less_silica_eV": -0.815, "slab_gap_eV": 1.97, "highest_filled_state_shares": {"Si": 0.0, "O": 0.95, "Hf": 0.05, "Mo": 0.0, "Ti": 0.0}, "lowest_empty_state_shares": {"Si": 0.01, "O": 0.36, "Hf": 0.01, "Mo": 0.57, "Ti": 0.06}, "threshold_shift_V": -1.102, "largest_force_left_eV_per_angstrom": 0.094, "dopants": {"Mo": {"effective_coordination_number": 4.03, "oxygen_bond_angstrom": 1.796, "share_of_its_oxygens_on_Si": 0.12, "share_of_its_oxygens_on_Hf": 0.31}, "Ti": {"effective_coordination_number": 4.17, "oxygen_bond_angstrom": 1.858, "share_of_its_oxygens_on_Si": 0.0, "share_of_its_oxygens_on_Hf": 0.4}}, "Si_O_Si_bridges": 47, "oxygens_on_one_Si": 2, "O_O_bonds": 0}, "structure_from_the_learned_potentials": {"cell_angstrom": [10.5, 10.5, 30.0], "elements": "Si Si O O Si O Si O O O O O Si O O O Si O O O O Si O O Si O O O O O Si O O O O O O Si O O Si O O O Si O O O O O O Si O Si O O O Si O Si Si O Si Si Si Si Si O Si O Si O O O O Hf O Hf O O Hf O O Hf Hf Hf O Hf Hf O Hf O O O O O O O O Hf Hf O O O Hf Hf O Hf O O O O O Hf O O Hf Hf O O O Hf O O O O O Hf O O O Hf Hf O O O O Hf Hf Hf O O O O O O O O O O O Mo O Ti O Mo O Ti Mo O Mo O O O O Ti O Ti O O O O", "tags": "1110110010101001010011110011100110001110111001110010000001111010000001102221222211111211211112222121222122122211211222111121112111222122112121211111111111111111111111111111", "positions_angstrom": [[9.789, 7.537, 11.694], [9.871, 4.67, 11.358], [9.519, 7.651, 10.081], [8.092, 8.083, 7.815], [0.209, 2.873, 9.133], [5.728, 7.38, 17.07], [3.524, 4.917, 7.84], [3.116, 3.634, 6.896], [1.996, 9.568, 10.607], [4.098, 6.416, 5.348], [4.193, 3.173, 11.456], [0.769, 2.7, 5.919], [1.856, 9.059, 12.161], [2.774, 8.664, 6.318], [2.64, 6.227, 7.481], [7.711, 1.423, 9.72], [5.498, 5.743, 5.981], [0.155, 4.295, 9.96], [1.29, 6.825, 5.393], [4.812, 10.078, 5.912], [8.359, 7.776, 12.452], [4.44, 4.567, 10.635], [10.435, 6.066, 11.942], [4.028, 0.444, 10.892], [6.309, 0.128, 6.107], [5.06, 5.32, 7.487], [4.24, 8.338, 10.229], [4.257, 5.881, 11.534], [3.397, 4.593, 9.404], [6.863, 2.955, 7.55], [2.055, 2.389, 6.875], [5.212, 2.049, 9.348], [0.093, 1.261, 14.919], [10.346, 6.828, 7.734], [1.585, 2.335, 8.434], [8.13, 5.674, 8.828], [1.039, 1.383, 12.587], [7.525, 0.755, 11.202], [6.218, 1.514, 11.81], [6.619, 6.899, 5.924], [10.192, 1.868, 11.859], [10.39, 1.764, 10.254], [6.806, 7.042, 10.498], [3.594, 10.123, 8.348], [2.75, 7.057, 6.087], [8.261, 4.862, 11.236], [5.966, 4.572, 10.083], [7.197, 9.671, 11.088], [6.418, 1.572, 5.347], [9.166, 7.465, 5.493], [8.833, 1.004, 12.136], [3.431, 10.082, 6.741], [10.021, 4.987, 5.982], [7.791, 7.989, 6.207], [2.642, 0.963, 6.377], [6.151, 4.342, 5.373], [6.517, 0.387, 7.692], [4.258, 7.495, 11.649], [0.303, 8.641, 12.281], [3.472, 9.753, 9.928], [4.888, 1.796, 10.924], [9.66, 3.036, 7.902], [7.249, 5.519, 10.168], [9.029, 7.041, 8.654], [10.364, 6.546, 6.123], [6.956, 3.012, 5.917], [6.589, 1.735, 8.577], [8.534, 3.008, 5.52], [9.867, 3.431, 6.328], [10.033, 3.409, 12.345], [6.99, 8.169, 11.659], [7.341, 9.453, 5.654], [5.803, 7.318, 24.646], [8.195, 9.067, 22.639], [2.996, 0.317, 24.594], [5.189, 3.79, 19.26], [5.474, 2.068, 22.836], [9.612, 0.314, 23.125], [5.802, 0.318, 24.647], [2.946, 9.068, 22.637], [0.074, 7.277, 19.342], [1.271, 2.101, 18.973], [4.088, 1.979, 19.159], [2.64, 2.043, 20.53], [0.123, 3.815, 19.267], [6.947, 9.067, 24.224], [1.561, 7.424, 20.715], [7.925, 2.091, 20.496], [4.361, 7.318, 23.12], [2.226, 0.068, 15.929], [2.779, 9.062, 20.5], [9.451, 9.055, 19.204], [4.132, 9.049, 18.995], [5.474, 5.567, 22.834], [2.945, 2.068, 22.638], [0.554, 0.314, 24.65], [2.945, 5.571, 22.638], [1.265, 5.558, 19.065], [8.244, 3.818, 24.599], [7.938, 5.532, 20.479], [1.699, 5.564, 24.225], [5.803, 3.818, 24.648], [0.224, 9.066, 22.837], [10.332, 0.113, 17.28], [6.948, 5.567, 24.225], [1.698, 2.065, 24.225], [8.18, 6.093, 16.07], [6.948, 2.066, 24.225], [0.553, 3.815, 24.653], [2.994, 3.817, 24.593], [4.725, 3.605, 17.217], [4.098, 7.355, 20.97], [8.195, 2.068, 22.64], [5.338, 7.305, 19.236], [0.148, 7.24, 17.197], [2.995, 7.318, 24.596], [9.611, 7.315, 23.125], [4.362, 3.818, 23.121], [4.092, 0.236, 20.997], [9.321, 3.85, 20.943], [6.765, 3.818, 20.616], [2.662, 5.574, 20.538], [0.223, 5.565, 22.838], [5.599, 2.263, 15.184], [9.283, 2.089, 19.048], [9.306, 7.255, 21.005], [0.222, 2.066, 22.84], [5.35, 0.282, 19.293], [4.05, 3.816, 20.971], [1.56, 0.219, 20.646], [0.555, 7.315, 24.65], [1.7, 9.064, 24.224], [9.611, 3.815, 23.126], [8.054, 1.212, 16.03], [8.244, 7.318, 24.599], [8.244, 0.316, 24.597], [6.811, 0.348, 20.697], [7.956, 9.049, 20.514], [4.362, 0.319, 23.122], [0.028, 0.425, 19.304], [5.473, 9.068, 22.834], [9.308, 0.374, 20.989], [8.195, 5.569, 22.64], [7.364, 3.756, 16.741], [5.389, 5.068, 15.224], [10.413, 4.189, 17.112], [6.51, 5.493, 18.644], [5.562, 9.128, 14.961], [2.77, 2.463, 14.639], [0.23, 5.704, 14.87], [9.257, 5.648, 18.988], [6.244, 9.06, 16.484], [2.631, 7.884, 16.197], [6.669, 2.074, 16.727], [2.866, 7.817, 12.39], [1.439, 8.982, 16.618], [5.65, 0.201, 17.145], [4.437, 3.532, 15.473], [9.97, 5.732, 16.362], [5.581, 8.02, 12.453], [1.749, 1.044, 14.344], [2.357, 10.034, 13.39], [6.799, 7.237, 20.643], [4.076, 5.595, 19.101], [0.174, 9.026, 15.312], [9.378, 10.468, 15.861], [6.559, 2.046, 18.735], [6.571, 5.364, 16.653], [1.451, 9.027, 18.561], [1.551, 3.799, 20.788], [6.633, 9.05, 18.907], [8.009, 9.101, 16.19]]}, "structure_after_r2SCAN": {"cell_angstrom": [10.5, 10.5, 30.0], "elements": "Si Si O O Si O Si O O O O O Si O O O Si O O O O Si O O Si O O O O O Si O O O O O O Si O O Si O O O Si O O O O O O Si O Si O O O Si O Si Si O Si Si Si Si Si O Si O Si O O O O Hf O Hf O O Hf O O Hf Hf Hf O Hf Hf O Hf O O O O O O O O Hf Hf O O O Hf Hf O Hf O O O O O Hf O O Hf Hf O O O Hf O O O O O Hf O O O Hf Hf O O O O Hf Hf Hf O O O O O O O O O O O Mo O Ti O Mo O Ti Mo O Mo O O O O Ti O Ti O O O O", "tags": "1110110010101001010011110011100110001110111001110010000001111010000001102221222211111211211112222121222122122211211222111121112111222122112121211111111111111111111111111111", "positions_angstrom": [[9.73, 7.469, 11.708], [9.839, 4.603, 11.373], [9.496, 7.618, 10.095], [8.092, 8.083, 7.815], [0.201, 2.842, 9.142], [4.835, 6.671, 17.063], [3.524, 4.917, 7.84], [3.116, 3.634, 6.896], [1.95, 9.51, 10.61], [4.098, 6.416, 5.348], [4.154, 3.154, 11.43], [0.769, 2.7, 5.919], [1.794, 8.965, 12.15], [2.774, 8.664, 6.318], [2.64, 6.227, 7.481], [7.692, 1.425, 9.723], [5.498, 5.743, 5.981], [0.142, 4.254, 9.98], [1.29, 6.825, 5.393], [4.812, 10.078, 5.912], [8.296, 7.749, 12.44], [4.432, 4.546, 10.623], [10.375, 6.004, 11.971], [3.923, 0.447, 10.877], [6.309, 0.128, 6.107], [5.06, 5.32, 7.487], [4.217, 8.331, 10.221], [4.279, 5.862, 11.52], [3.381, 4.596, 9.399], [6.863, 2.955, 7.55], [2.055, 2.389, 6.875], [5.191, 2.014, 9.329], [-0.612, 0.479, 14.769], [10.346, 6.828, 7.734], [1.585, 2.335, 8.434], [8.13, 5.674, 8.828], [0.776, 1.146, 12.704], [7.439, 0.708, 11.167], [6.134, 1.446, 11.787], [6.619, 6.899, 5.924], [10.09, 1.78, 11.85], [10.386, 1.713, 10.254], [6.763, 6.989, 10.49], [3.594, 10.123, 8.348], [2.75, 7.057, 6.087], [8.232, 4.796, 11.215], [5.952, 4.525, 10.054], [7.139, 9.624, 11.014], [6.418, 1.572, 5.347], [9.166, 7.465, 5.493], [8.717, 0.959, 12.106], [3.431, 10.082, 6.741], [10.021, 4.987, 5.982], [7.791, 7.989, 6.207], [2.642, 0.963, 6.377], [6.151, 4.342, 5.373], [6.517, 0.387, 7.692], [4.236, 7.471, 11.634], [0.244, 8.566, 12.283], [3.422, 9.731, 9.922], [4.821, 1.77, 10.896], [9.66, 3.036, 7.902], [7.234, 5.476, 10.149], [9.029, 7.041, 8.654], [10.364, 6.546, 6.123], [6.956, 3.012, 5.917], [6.589, 1.735, 8.577], [8.534, 3.008, 5.52], [9.867, 3.431, 6.328], [10.004, 3.324, 12.333], [6.943, 8.135, 11.622], [7.341, 9.453, 5.654], [4.795, 6.649, 24.588], [7.187, 8.398, 22.581], [1.987, -0.352, 24.536], [4.261, 3.136, 19.266], [4.466, 1.399, 22.777], [8.604, -0.355, 23.066], [4.794, -0.35, 24.588], [1.938, 8.4, 22.579], [-0.886, 6.611, 19.291], [0.32, 1.429, 18.895], [3.146, 1.341, 19.061], [1.68, 1.375, 20.452], [-0.832, 3.148, 19.191], [5.939, 8.398, 24.166], [0.587, 6.764, 20.666], [6.972, 1.422, 20.441], [3.353, 6.649, 23.062], [1.42, -0.603, 15.995], [1.814, 8.399, 20.438], [8.496, 8.392, 19.133], [3.194, 8.392, 18.931], [4.466, 4.898, 22.776], [1.937, 1.4, 22.579], [-0.455, -0.354, 24.592], [1.937, 4.902, 22.579], [0.314, 4.897, 19.009], [7.235, 3.15, 24.54], [6.977, 4.87, 20.423], [0.691, 4.896, 24.166], [4.794, 3.15, 24.59], [-0.784, 8.398, 22.778], [9.446, -0.573, 17.188], [5.94, 4.898, 24.167], [0.69, 1.397, 24.166], [7.195, 5.509, 16.148], [5.94, 1.398, 24.167], [-0.455, 3.147, 24.594], [1.986, 3.149, 24.534], [3.946, 3.195, 17.199], [3.116, 6.702, 20.912], [7.187, 1.4, 22.582], [4.385, 6.636, 19.211], [-0.762, 6.578, 17.146], [1.987, 6.649, 24.538], [8.603, 6.646, 23.067], [3.354, 3.15, 23.062], [3.11, -0.408, 20.912], [8.348, 3.181, 20.864], [5.799, 3.136, 20.623], [1.689, 4.909, 20.483], [-0.785, 4.897, 22.78], [4.754, 1.622, 15.224], [8.324, 1.41, 18.969], [8.325, 6.594, 20.937], [-0.786, 1.397, 22.781], [4.391, -0.368, 19.21], [3.061, 3.139, 20.92], [0.582, -0.45, 20.576], [-0.453, 6.647, 24.591], [0.692, 8.396, 24.165], [8.603, 3.146, 23.067], [7.283, 0.585, 15.92], [7.236, 6.649, 24.541], [7.236, -0.353, 24.539], [5.831, -0.316, 20.617], [6.997, 8.386, 20.452], [3.354, -0.35, 23.063], [-0.934, -0.242, 19.23], [4.465, 8.4, 22.776], [8.328, -0.296, 20.917], [7.187, 4.901, 22.581], [6.528, 3.119, 16.711], [4.594, 4.445, 15.118], [9.481, 3.55, 17.039], [5.591, 4.819, 18.686], [4.615, 8.372, 14.996], [1.898, 2.038, 15.048], [-0.912, 5.103, 14.778], [8.307, 4.991, 18.923], [5.39, 8.369, 16.476], [1.745, 7.168, 16.181], [5.908, 1.439, 16.696], [2.824, 7.741, 12.351], [0.566, 8.289, 16.583], [4.838, -0.464, 17.085], [3.632, 2.95, 15.479], [8.975, 5.101, 16.338], [5.548, 8.022, 12.442], [1.129, 0.538, 14.49], [2.169, 9.859, 13.477], [5.827, 6.586, 20.616], [3.132, 4.934, 19.079], [-0.641, 8.326, 15.246], [8.548, 9.807, 15.728], [5.632, 1.414, 18.677], [5.596, 4.709, 16.675], [0.523, 8.356, 18.513], [0.576, 3.125, 20.712], [5.697, 8.371, 18.828], [7.134, 8.459, 16.065]]}, "run_times": ["melt and quench of 2 cells with the learned potential PET-MAD, 64 runs (172 atoms): 2,129 to 6,232 s each on 4 vCPUs (AMD EPYC, Intel Xeon).", "r²SCAN relaxation, 128 runs (172 atoms): 163 to 1,168 s each on 16 vCPUs (AMD EPYC, Intel Xeon).", "HSE06 single point, 4 runs (172 atoms): 788 to 1,011 s each on 16 vCPUs (AMD EPYC)."]}